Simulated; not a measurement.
{"formula": "MoCl3", "space_group": "P-31c", "property": "relaxed structure and formation energy", "method": {"name": "r²SCAN+U+rVV10 (U = 2.7 eV on Mo)", "program": "dft", "known_error": "On oxides and halides with a U in our tests, it missed measured formation enthalpies by 0.03 eV per atom and volumes by 2% on average. Its competing phases and elements may have used any of our builds. Put on one zero, their energies agreed within 0.13 meV per atom in nine of ten, but about one magnetic run in fifty ended in another state."}, "notes": ["The hull is built from a list of measured and predicted phases of these elements, in the same method. Most of those were relaxed by a learned potential and then loosely by DFT, which in a few left the potential's cell as it was.", "The energies of the metals with a U, and of O₂, F₂ and Cl₂, each have a shift that is fitted to measured formation enthalpies.", "A label such as Mo1 counts that element's sites, in the structure's order.", "The formation energy is relative to Mo's fitted energy and Cl₂'s fitted energy.", "r²SCAN+U+rVV10 can choose the wrong magnetic order, or give one to a crystal that really has none."], "caution": "Some of these results are doubtful; see the notes after them.", "structure": {"cell": {"a": 6.193, "c": 11.684}, "sites": [["Mo", "2a", 0, 0, 0.25], ["Mo", "2c", "1/3", "2/3", 0.25], ["Cl", "12i", 0.0106, 0.3335, 0.1293]], "relaxed_in": "r²SCAN+U+rVV10 (U = 2.7 eV on Mo)", "before_relaxation": {"source": "a measured one from the Crystallography Open Database", "space_group": "C2/c", "cell": {"a": 6.115, "b": 9.814, "c": 11.906, "beta": 91}, "sites": [["Mo", "4e", 0, 0.025, 0.25], ["Mo", "4e", 0, 0.309, 0.25], ["Cl", "8f", 0.15, 0.163, 0.637], ["Cl", "8f", 0.15, 0.497, 0.137], ["Cl", "8f", 0.185, 0.167, 0.113]]}}, "values": {"formation_energy_eV_per_atom": -1.309, "energy_above_hull_meV_per_atom": 0, "band_gap_eV": 3.78, "gap_is_direct": false, "least_direct_gap_eV": 3.81, "density_g_per_cm3": 3.46, "volume_Å3_per_atom": 24.26, "magnetic_order": "antiferromagnetic", "kind_of_order_is_decided_in_this_method": true, "net_moment_μB_per_formula_unit": 0.0, "dimensions_of_bonding": 2, "is_polar": false, "nearest_neighbours_Å": {"Mo–Cl": 2.47}, "neighbours": {"Mo1": "6 Cl at 2.47 Å [MoCl₆ octahedron]", "Mo2": "6 Cl at 2.47 Å [MoCl₆ octahedron]", "Cl": "2 Mo at 2.47 Å (93° apart)"}, "shortest_distances_of_other_pairs_Å": {"Mo–Mo": 3.58}, "lowest_mixture_of_other_formulas": [{"formula": "MoCl4", "space_group": "P2/c", "share_of_atoms": 0.938, "formation_energy_eV_per_atom": -1.06, "structure_is_from": "the Materials Project"}, {"formula": "Mo", "share_of_atoms": 0.062}], "energy_above_that_mixture_meV_per_atom": -314}, "measured": ["The calculation began from the structure of COD 1538556 (Schäfer et al., Zeitschrift für anorganische und allgemeine Chemie 353, 281, 1967).", "Measured on MoCl3 (α, C2/m): density 3.74 g/cm³.", "Measured on MoCl3 (monoclinic): density 3.74 g/cm³ (298 K).", "Measured on MoCl3 (phase not stated): density 3.714 g/cm³ (298 K).", "Measured on MoCl3 (phase not stated): formation enthalpy -1 eV/atom (298 K).", "Measured on MoCl3 (phase not stated): formation enthalpy -92.5 kcal/mol (298 K).", "Measured on MoCl3 (phase not stated): formation enthalpy -392.9 kJ/mol (298 K).", "Measured on MoCl3 (C2/c): volume 22.32 Å³/atom (diffraction)."], "notes_on_the_results": {"notes": ["DFT reaches this structure both by itself and after a learned potential has taken the relaxation's first steps. No distortion of lower symmetry was looked for, except any that an order of spins or orbitals brings, so the crystal may be unstable against one.", "Its volume ends 9% larger than in the measured structure from which it began, which is beyond the usual error.", "The crystal's relaxation began in space group C2/c with 16 atoms in the primitive cell, and ended within 0.03 Å of the higher symmetry of space group P-31c.", "Through its 6 Cl, each Mo shares edges with 3 Mo.", "The strongest bonds, judged by their lengths, form layers, and the shortest contact between those is Cl–Cl at 3.64 Å.", "Another structure of this formula, one from the Materials Project in space group C2/m, is level with the crystal, and has nearly the same volume.", "The lowest calculated mixture of competing phases rests on the fitted energy of Mo, with which that metal's compounds are usually off by 0.1 eV for each of its atoms, and seldom by over 0.3. Alloys and other metal-rich compounds of Mo are left out in r²SCAN+U+rVV10, and one of them might lower the mixture.", "Occupations of the d shells' natural orbitals, out of 1 for each spin, with U = 2.7 eV on Mo: Mo1, majority 0.99 × 2, 0.98, 0.35 × 2 and minority 0.29 × 2, 0.10 × 2, 0.09; Mo2, majority 0.98 × 3, 0.35 × 2 and minority 0.29 × 2, 0.10 × 2, 0.09.", "The band gap is indirect, from a point near k = (0.5, 0, 0.33) to a point near k = (0.17, 0.17, 0.3). The least direct gap lies at a point near k = (0.42, −0.21, 0.34). Here k is in the reciprocal axes of the conventional cell.", "A U works against bonds between atoms of Mo or W, and favours moments in their place. In our tests the U stretched the Mo–Mo pairs of four halides 0.6 to 0.7 Å beyond their measured lengths, which r²SCAN alone missed by 0.2 to 0.3. It stretched two other crystals' by 0.2, and left several as they were. In this crystal, atoms of Mo or W have moments, and their polyhedra share edges or faces. Not all such neighbours really bond. But if these do, their moments, their couplings and the gap may be false, and a form with shorter bonds may be more stable.", "The gap in r²SCAN+U+rVV10 may be too narrow, but a U on Mo or W can also open a gap in a crystal that is really a metal."]}, "run_times": {"relaxation_and_ground_state": ["r²SCAN+U+rVV10 single point, 20 runs (spin-polarised): from 7 s (16 atoms, 32 k-points) to 24 s (32 atoms, 48 k-points, light settings) on 16 vCPUs (AMD EPYC), summing to 4.7 min.", "r²SCAN+U+rVV10 single point, 7 runs (16 atoms, 24 k-points, light settings): from 15 s to 34 s (both of those: spin-polarised) on 4 vCPUs (AMD EPYC), summing to 2.9 min.", "r²SCAN+U+rVV10 search for the lowest filling of the orbitals, 2 runs (16 atoms, 12 k-points, spin-polarised, light settings): 2.7 to 5.9 min each on 4 vCPUs (AMD EPYC).", "r²SCAN+U+rVV10 relaxation, 11 runs (16 atoms, spin-polarised): from 11 s (32 k-points, 2 steps) to 33 s (32 k-points, 10 steps) on 16 vCPUs (AMD EPYC), summing to 3.6 min.", "r²SCAN+U+rVV10 single point (16 atoms, 32 k-points, spin-polarised): 19 s on 16 vCPUs (AMD EPYC).", "r²SCAN+U+rVV10 single point with band energies, 3 runs (16 atoms, 108 k-points, spin-polarised): from 29 s (bands at 46 k-points) to 57 s (bands at 83 k-points) on 16 vCPUs (AMD EPYC), summing to 2.0 min.", "Together these used 3.6 vCPU-hours."]}}